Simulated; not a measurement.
{"formula": "ZrZn2", "space_group": "Fd-3m", "property": "relaxed structure and ground state", "method": {"name": "r²SCAN", "program": "VASP 6.6.1", "in_general": "The crystal is relaxed with density functional theory in VASP, a plane-wave PAW code, using r²SCAN, a meta-GGA functional, with spin. DFT starts from a learned potential's guess (PET-MAD or PET-OMat) where that lies near the starting structure, and from the starting structure too where the guess goes far. A few collinear magnetic orders are tried wherever a moment survives, and the relaxation keeps the starting symmetry unless such an order lowers it. All this is at 0 K, for perfectly ordered crystals, without zero-point energy, spin–orbit coupling, a Hubbard U or long-range dispersion forces. VASP gives the energies, forces and stresses, and our own optimiser moves the atoms and the cell, with the stress corrected for the finite cutoff."}, "values": {"volume_Å3_per_atom": 16.59, "density_g_per_cm3": 7.41, "formation_energy_eV_per_atom": -0.376, "cohesive_energy_eV_per_atom": 3.24, "band_gap_eV": 0.0, "magnetic_order": "ferromagnetic", "net_spin_moment_μB_per_formula_unit": 1.14, "largest_atomic_spin_moment_μB": 0.71}, "structure": {"origin_choice": 2, "cell": {"a": 7.357}, "sites": [["Zr", "8a", 0.125, 0.125, 0.125], ["Zn", "16d", 0.5, 0.5, 0.5]], "relaxed_in": "r²SCAN", "starting_structure": "a measured one from the Crystallography Open Database", "before_relaxation": {"space_group": "Fd-3m", "origin_choice": 2, "cell": {"a": 7.397}, "sites": [["Zr", "8a", 0.125, 0.125, 0.125], ["Zn", "16d", 0.5, 0.5, 0.5]]}}, "measured": ["Measured at an unlisted temperature: a = 7.397 Å (Schreurs et al., Materials Research Bulletin 24, 1141, 1989; COD 1540924). The relaxed volume is 1.6% smaller."], "notes_on_the_results": {"notes": ["Relaxed ZrZn₂: space group Fd-3m, 6 atoms in the primitive cell, 16.59 Å³ per atom, 7.41 g/cm³", "Neighbours: Zr has 12 Zn at 3.05 Å and 4 Zr at 3.19 Å. Zn has 6 Zn at 2.60 Å and 6 Zr at 3.05 Å [icosahedron].", "Formation energy: −0.376 eV per atom, from ω-Zr (space group P6/mmm, lower in r²SCAN than its usual form) and hcp Zn (space group P6_3/mmc).", "Magnetism: ferromagnetic, with a net moment of 1.14 μB per formula unit (μ₀M = 0.267 T). The moments within atomic spheres, whose radii are about 0.4 of each atom's shortest bond and so grow with it, are Zr 0.71 μB.", "This is the lowest state found from seven collinear starts. On the structure relaxed from parallel spins, rougher runs with fewer k-points give the states these energies in meV per Zr, by the share of Zr–Zr pairs that are opposed: parallel, 0; 1/4 at 3.19 Å and 7/12 at 6.10 Å (0.6 μB on Zr), +54; 1/4 at 3.19 Å and 3/4 at 6.10 Å, +60; half at 3.19 Å and half at 6.10 Å (0.4 μB on Zr), +84. With each relaxed and with the full k-points, the best other state lies 51 meV per Zr higher. The list leaves out further states, from +111 up.", "Band gap (r²SCAN): none, so it is a metal. The density of states at the Fermi level, averaged over about 0.1 eV, is 0.44 per eV per atom. Its spin polarisation is 11%, in favour of the majority spin."]}, "run_times": {"this_calculation": ["VASP, r²SCAN single point, 9 runs: from 76 s (6 atoms, 6×6×6 k-mesh, light settings) to 12 min (12 atoms, 108 k-points, spin-polarised, light settings) on 4 vCPUs, summing to 44 min.", "VASP, r²SCAN single point, 2 runs (spin-polarised): 4.8 min (12 atoms, 256 k-points) and 18 min (24 atoms, 108 k-points, light settings) on 16 vCPUs (Intel Xeon).", "The learned potential PET-OMat, finite-difference Hessian to precondition DFT's relaxation, 2 runs: 9 s (12 atoms) and 11 s (6 atoms) on 4 vCPUs.", "VASP, r²SCAN relaxation, 2 runs (spin-polarised): 5.8 min (12 atoms, 108 k-points, 3 steps) and 6.7 min (6 atoms, 6×6×6 k-mesh, 2 steps) on 16 vCPUs (Intel Xeon).", "VASP, r²SCAN single point with band energies (6 atoms, 8×8×8 k-mesh, bands at 51 k-points, spin-polarised): 2.4 min on 16 vCPUs (Intel Xeon).", "Together these used 13 vCPU-hours."]}}